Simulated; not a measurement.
{"formula": "Ca2PdSb", "space_group": "P2_1/m", "property": "electric field gradients and quadrupole couplings", "method": {"name": "r²SCAN+rVV10", "program": "our DFT code", "known_error": "In our tests on 74 crystals, none a known magnet or with a U, 83 quadrupole couplings lay typically 10% from the measured ones, but small ones can be far off, and in four salts with nearly degenerate d orbitals Fe's Mössbauer splittings were mostly 1.6 to 3 times too large."}, "notes": ["The gradients are for atoms at rest. Vzz is the tensor's principal value of largest size. A coupling is the size of eQVzz/h, for the isotope's tabulated quadrupole moment Q (Stone, IAEA, INDC(NDS)-0833, 2021). A site's number counts its element's sites in the structure's order.", "Spin–orbit coupling is left out, which can move the gradients at and beside Sb. In our tests it moved some heavy elements' by next to nothing, and Bi's in Bi₂Se₃ by over half.", "The gradient at Pd is what is left of large parts that cancel. In our repeats of gradients over 0.3 × 10²¹ V/m² that passed our other checks, our DFT code's and VASP's sizes differed by over a quarter at 3 of 36 sites of Pd and 12 of 55 of Pt.", "The gradients are those of the magnetic state, whose order, uneven filling of the orbitals or slight distortion can give a site a gradient or an asymmetry that the structure's symmetry forbids. Where it makes a site's atoms differ, the largest is given. An NQR line leaves out the hyperfine field of that order, which would split it."], "caution": "Some of these results are doubtful; see the notes after them.", "structure": {"cell": {"a": 5.947, "b": 4.597, "c": 8.222, "beta": 110.08}, "sites": [["Ca", "2e", 0.1908, 0.25, 0.4206], ["Ca", "2e", 0.7265, 0.25, 0.9342], ["Pd", "2e", 0.1662, 0.25, 0.7862], ["Sb", "2e", 0.6324, 0.25, 0.289]], "relaxed_in": "r²SCAN+rVV10", "starting_structure": "a calculated one from the Alexandria database"}, "values": {"sites": {"Ca1": {"Vzz_1e21_V_per_m2": -0.57, "asymmetry": 0.1, "isotope": "43Ca", "quadrupole_coupling_size_MHz": 0.567, "highest_NQR_line_MHz": 0.121}, "Ca2": {"Vzz_1e21_V_per_m2": -0.6, "asymmetry": 0.2, "isotope": "43Ca", "quadrupole_coupling_size_MHz": 0.593, "highest_NQR_line_MHz": 0.127}, "Pd": {"Vzz_1e21_V_per_m2": 11.8, "asymmetry": 0.92, "isotope": "105Pd", "quadrupole_coupling_size_MHz": 189, "highest_NQR_line_MHz": 50.5}, "Sb": {"Vzz_1e21_V_per_m2": -5.34, "asymmetry": 0.42, "Vzz_axis": "at 90° to its shortest bond (to Pd)", "isotope": "121Sb", "quadrupole_coupling_size_MHz": 70.1, "highest_NQR_line_MHz": 20.4}}}, "ground_state": {"method": "r²SCAN+rVV10", "program": "our DFT code", "energy_above_hull_meV_per_atom": 126, "magnetic_order": "ferromagnetic", "kind_of_order_is_decided_in_this_method": false}, "notes_on_the_results": {"notes": ["By Löwdin's projections, Sb's p orbital along the axis of Vzz holds 1.41 electrons, and the two across it 1.34 each on average. These counts move charge from anions to cations, so they compare only between sites with like neighbours, and to about 0.03 electron. In our tests an imbalance of under 0.2 electron followed the gradient poorly.", "At Ca1, Ca2 and Pd, a coarser mesh of k-points may change the gradient by up to a quarter, or by 0.04 × 10²¹ V/m² where it is small.", "Where the asymmetry is near 1, Vzz's sign and axis say little.", "The remaining notes are on the crystal's structure and ground state.", "The magnetic order is undecided, since no order with opposed spins was tried. DFT often gives a metal weak moments that the real one lacks, so this one's may not be real."]}, "run_times": {"this_property": ["Our DFT code, r²SCAN+rVV10 single point with electric field gradients, 2 runs (8 atoms, spin-polarised): 2.2 min (864 k-points) and 3.0 min (1,944 k-points) on 16 vCPUs (Intel Xeon).", "Our DFT code, r²SCAN+rVV10 single point (8 atoms, 486 k-points, spin-polarised): 70 s on 16 vCPUs (Intel Xeon).", "Together these used 1.7 vCPU-hours."]}}